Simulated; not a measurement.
{"formula": "Nb4Rh", "space_group": "R-3m", "property": "orbital make-up of the electronic states", "method": {"name": "r²SCAN, with Löwdin's projections of the states", "program": "our DFT code", "known_error": "In our tests on 61 crystals, our DFT code and VASP agreed within 0.05 eV on a centre and 1 point on a share nine times in ten, but another choice of orbitals often changes a share by 10 to 60% of itself, and typically moves a centre by 0.1 eV, or by 0.3 for an early metal's d and 0.7 for a metal's p."}, "notes": ["Our DFT code projects the states on free atoms' orbitals, made orthogonal by Löwdin's method, and our own script averages over energy, so counts and shares are approximate.", "A shell's centre is the mean energy of the middle 80% of its filled states, over all its element's atoms, and its marks are the means around their 10% and 90% points. Its count includes its share of the bonds, so a formally empty shell has one too.", "Energies are from the Fermi level, and states are counted down to −12 eV, or −17 for Nb 4d. A shell may have gaps between its marks, so its centre is a mean and needn't be a level. Weight in a distant band can pull a mark far out, and the centre too.", "Densities of states are of both spins, and are converged to about 5%, except beside narrow peaks and in dips. Those at the Fermi level are averaged over about 0.1 eV, so beside a steep edge they take in its tail.", "The rest of the states lies in shells that aren't named, such as most elements' outer s, or in no orbital, as between the atoms. Most metals' empty p shells aren't projected on, so their neighbours' counts and shares take in part of that weight."], "structure": {"cell": {"a": 4.604, "c": 13.927}, "sites": [["Nb", "6c", 0, 0, 0.1981], ["Nb", "6c", 0, 0, 0.4], ["Rh", "3a", 0, 0, 0]], "relaxed_in": "r²SCAN", "starting_structure": "a calculated one from the Alexandria database"}, "values": {"filled_shells": {"Nb 4d": {"electrons_per_atom": 4.2, "centre_eV": -2.23, "lower_mark_eV": -4.3, "upper_mark_eV": -0.6}, "Rh 4d": {"electrons_per_atom": 8.1, "centre_eV": -3.57, "lower_mark_eV": -4.5, "upper_mark_eV": -1.8}}, "states_at_the_fermi_level_per_eV_per_atom": 0.76, "mean_states_per_eV_per_atom_in_ranges_from_the_fermi_level": {"−1.5 to 0 eV": 0.97, "−0.3 to 0 eV": 0.7, "0 to 0.3 eV": 0.92, "0 to 1.5 eV": 0.99}, "shares_at_the_fermi_level_percent": {"Nb 4d": 74, "Rh 4d": 15, "the rest": 11}, "states_at_the_fermi_level_per_eV_per_atom_of_its_element": {"Nb 4d": 0.71, "Rh 4d": 0.55}}, "ground_state": {"method": "r²SCAN", "program": "our DFT code", "energy_above_hull_meV_per_atom": 81, "magnetic_order": "none"}, "notes_on_the_results": {"notes": ["Within 1.5 eV of the Fermi level the density of states, per eV and atom and averaged over about 0.1 eV, is highest (1.48) at −1.45 eV. It stays above half of that from −2.98 to −0.43 eV, which reaches beyond those 1.5 eV. Within 1.5 eV of the Fermi level it is lowest (0.57) at +1.25 eV."]}, "run_times": {"this_property": ["Our DFT code, r²SCAN single point with density of states (5 atoms, 9×9×9 k-mesh, 17×17×17 k-mesh for the density of states): 11 s on 16 vCPUs (AMD EPYC)."]}}